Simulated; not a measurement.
{"formula": "AgNi2VSe4", "space_group": "P-42m", "property": "relaxed structure and formation energy", "method": {"name": "r²SCAN", "program": "dft", "known_error": "On magnetic metals in our tests, it missed measured formation enthalpies by 0.08 eV per atom and volumes by 2% on average. Its competing phases and elements may have used any of our builds. Put on one zero, their energies agreed within 0.13 meV per atom in nine of ten, but about one magnetic run in fifty ended in another state."}, "notes": ["A learned potential took the relaxation's first steps, and DFT finished it. No distortion of lower symmetry was looked for, except any that an order of spins or orbitals brings, so the crystal may be unstable against one.", "The hull is built from a list of measured and predicted phases of these elements, in the same method. Most of those were relaxed by a learned potential and then loosely by DFT, which in a few left the potential's cell as it was.", "In our tests the cohesive energies of 22 transition metals missed by 0.4 eV per atom on average, and a compound carries its elements' errors in proportion.", "The states at the Fermi level are averaged over about 0.1 eV.", "Our list of phases has no other structure of this formula, so none was compared.", "Without a U, r²SCAN can turn an insulating sulfide or selenide with moments into a metal, as r²SCAN did GaV₄S₈ in our tests, though most such metals had no gap in HSE06 either.", "r²SCAN can give a metal moments that are too large, or that the real one lacks, and can choose the wrong order."], "structure": {"cell": {"a": 5.559, "c": 5.961}, "sites": [["Ag", "1a", 0, 0, 0], ["Ni", "2f", 0.5, 0, 0.5], ["V", "1c", 0, 0, 0.5], ["Se", "4n", 0.2532, 0.2532, 0.289]], "relaxed_in": "r²SCAN", "before_relaxation": {"source": "a calculated one from the Open Quantum Materials Database", "space_group": "P-42m", "cell": {"a": 5.534, "c": 5.975}, "sites": [["Ag", "1a", 0, 0, 0], ["Ni", "2f", 0.5, 0, 0.5], ["V", "1c", 0, 0, 0.5], ["Se", "4n", 0.2553, 0.2553, 0.2855]]}}, "values": {"formation_energy_eV_per_atom": -0.488, "energy_above_hull_meV_per_atom": 32, "cohesive_energy_eV_per_atom": 3.86, "band_gap_eV": 0.0, "states_at_fermi_level_per_eV_per_atom": 0.43, "unenhanced_sommerfeld_coefficient_mJ_per_K2_per_mol_of_atoms": 1.0, "density_g_per_cm3": 5.34, "volume_Å3_per_atom": 23.03, "magnetic_order": "antiferromagnetic", "kind_of_order_is_decided_in_this_method": true, "net_moment_μB_per_formula_unit": 0.0, "dimensions_of_bonding": 3, "is_polar": false, "nearest_neighbours_Å": {"Ni–Se": 2.33, "V–Se": 2.35, "Ag–Se": 2.63}, "neighbours": {"Ag": "4 Se at 2.63 Å and 2 V at 2.98 Å [AgSe₄ tetrahedron, angles 98 to 115°]", "Ni": "4 Se at 2.33 Å and 2 V at 2.78 Å [NiSe₄ tetrahedron, angles 106 to 115°]", "V": "4 Se at 2.35 Å, 4 Ni at 2.78 Å and 2 Ag at 2.98 Å [VSe₄ tetrahedron, angles 107 to 115°]", "Se": "2 Ni at 2.33 Å, 1 V at 2.35 Å and 1 Ag at 2.63 Å"}, "shortest_distances_of_other_pairs_Å": {"Ni–Ni": 3.93}, "lowest_mixture_of_other_formulas": [{"formula": "Ni3Se4", "space_group": "Fd-3m", "share_of_atoms": 0.583, "formation_energy_eV_per_atom": -0.368, "structure_is_from": "the Materials Project"}, {"formula": "V3Se4", "space_group": "C2/m", "share_of_atoms": 0.292, "formation_energy_eV_per_atom": -1.047, "structure_is_from": "the Materials Project"}, {"formula": "Ag", "share_of_atoms": 0.125}], "energy_above_that_mixture_meV_per_atom": 32}, "notes_on_the_results": {"notes": ["Through its 4 Se, Ag shares edges with 2 V, and corners with 8 Ni. Through its 4 Se, Ni shares edges with 2 V, and corners with 4 Ag and 4 Ni (Ni–Se–Ni 115°). Through its 4 Se, V shares edges with 2 Ag and 4 Ni.", "The formation energy is relative to fcc Ag, ferromagnetic fcc Ni, bcc V and trigonal Se."]}, "run_times": {"relaxation_and_ground_state": ["The learned potential PET-OMat, first guess at the structure, which DFT may not use (8 atoms): 9 s on 4 vCPUs (AMD EPYC).", "r²SCAN single point, 8 runs (8 atoms): from 7 s (250 k-points, light settings) to 64 s (588 k-points, spin-polarised) on 4 vCPUs (AMD EPYC), summing to 3.0 min.", "r²SCAN single point, 6 runs (spin-polarised): from 18 s (16 atoms, 128 k-points, light settings) to 56 s (32 atoms, 64 k-points, light settings) on 16 vCPUs (AMD EPYC), summing to 3.1 min.", "r²SCAN relaxation, 2 runs (spin-polarised, 4 steps): 13 s (8 atoms, 200 k-points) and 33 s (16 atoms, 100 k-points) on 16 vCPUs (AMD EPYC).", "r²SCAN single point with band energies (16 atoms, 294 k-points, bands at 72 k-points, spin-polarised): 66 s on 16 vCPUs (AMD EPYC).", "Together these used 91 vCPU-minutes."]}}